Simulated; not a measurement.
{"formula": "Ni6PdPt3", "space_group": "P2_1/m", "property": "plasma frequency and Fermi velocity", "method": {"name": "r²SCAN", "program": "The DFT code and BoltzTraP2 26.3.1", "known_error": "In our tests on 28 metals, its plasma frequencies missed the measured ones by 13% in the median and were mostly too high, most of all in the magnets Fe and FeSn, at 1.7 and 2.6 times the measured."}, "notes": ["BoltzTraP2 interpolated the bands from 4512 irreducible k-points. The sums over the Fermi surface are at 300 K, without spin–orbit coupling. The plasma frequency is Drude's, unscreened. All electrons are taken to have one mean free path λ, which isn't calculated. Correlations that make electrons heavier are left out.", "These are the figures of the magnetic order that is given, and can change much with that order.", "The remaining notes are on the crystal's structure and ground state.", "r²SCAN can give a metal moments that are too large, or that the real one lacks, and can choose the wrong order."], "structure": {"cell": {"a": 6.973, "b": 4.253, "c": 9.147, "beta": 110.54}, "sites": [["Ni", "2e", 0.0032, 0.25, 0.174], ["Ni", "2e", 0.0102, 0.25, 0.6722], ["Ni", "2e", 0.1985, 0.25, 0.9687], ["Ni", "2e", 0.3983, 0.25, 0.7656], ["Ni", "2e", 0.6126, 0.25, 0.5693], ["Ni", "2e", 0.8105, 0.25, 0.3707], ["Pd", "2e", 0.6102, 0.25, 0.0716], ["Pt", "2e", 0.1979, 0.25, 0.4731], ["Pt", "2e", 0.4162, 0.25, 0.2766], ["Pt", "2e", 0.8141, 0.25, 0.8685]], "relaxed_in": "r²SCAN", "starting_structure": "a calculated one from the Alexandria database"}, "values": {"plasma_frequency_eV": 4.51, "rms_fermi_velocity_1e5_m_per_s": 3.33, "resistivity_times_mean_free_path_1e-16_ohm_m2": 12.5, "lowest_plasma_frequency_eV": 4.37, "highest_plasma_frequency_eV": 4.59, "resistivity_times_mean_free_path_along_best_axis_1e-16_ohm_m2": 11.6, "resistivity_times_mean_free_path_along_worst_axis_1e-16_ohm_m2": 14.1, "spin_polarisation_of_current_percent": 76}, "ground_state": {"method": "r²SCAN", "program": "dft", "energy_above_hull_meV_per_atom": 49, "magnetic_order": "ferromagnetic"}, "notes_on_the_results": {"notes": ["The plasma frequency is 4.59 eV at 3° from [10−1], 4.55 along b and 4.37 at 19° from [101], with a root mean square of 4.51.", "The resistivity times λ is 11.6 × 10⁻¹⁶ Ω m² at 6° from c, 12.1 along b and 14.1 at 6° from the normal to the bc plane, with a harmonic mean of 12.5.", "The mean plasma frequency is 4.23 eV for the majority spin and 1.55 eV for the minority spin, which add in squares. In these sums the two spins have 0.15 and 0.74 states per eV and atom, with root-mean-square velocities of 7.67 and 1.25 × 10⁵ m/s. With one relaxation time, the current's spin polarisation is 76%, in favour of the majority spin."]}, "run_times": {"this_property": ["r²SCAN single point with band energies, 44 runs (20 atoms, 360 k-points, spin-polarised): from 76 s (bands at 88 k-points) to 6.7 min (bands at 204 k-points) on 16 vCPUs, summing to 2.0 h.", "BoltzTraP2, band interpolation and Boltzmann transport, 4 runs (20 atoms, 33 bands): from 18 s (216 irreducible k-points) to 50 s (1,634 irreducible k-points) on 4 vCPUs, summing to 2.0 min.", "BoltzTraP2, band interpolation and Boltzmann transport (20 atoms, 33 bands, 4,512 irreducible k-points): 76 s on 32 vCPUs (AMD EPYC).", "Together these used 33 vCPU-hours."]}}